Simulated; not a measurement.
{"formula": "MnAu2Br6", "space_group": "C2/c", "property": "magnetic ground state among collinear orders", "method": {"name": "r²SCAN+U+rVV10 (U = 1.7 eV on Mn)", "program": "dft", "known_error": "On oxides and halides with a U in our tests, it told rightly whether a magnet has a net moment or is an antiferromagnet in 158 of 184, missed measured ordered moments by 0.3 μB on average, and gave an order to 10 of 11 that really have none. Its competing phases and elements may have used any of our builds. Put on one zero, their energies agreed within 0.13 meV per atom in nine of ten, but about one magnetic run in fifty ended in another state."}, "notes": ["The moments are spins alone, and a site's is that within a sphere whose radius is about 0.4 of its atom's shortest bond.", "A label such as Br2 counts that element's sites, in the structure's order.", "The values with spin–orbit coupling rest on a further run, with no atom moved and the spins started along c. All the others leave it out.", "Moments that are too large can reverse the polarisation's sign, as they do in iron."], "caution": "Some of these results are doubtful; see the notes after them.", "structure": {"cell": {"a": 10.894, "b": 13.291, "c": 7.111, "beta": 100.37}, "sites": [["Mn", "4e", 0, 0.0912, 0.25], ["Au", "8f", 0.1244, 0.4902, 0.2857], ["Br", "8f", 0.1367, 0.0589, 0.6645], ["Br", "8f", 0.133, 0.2146, 0.1259], ["Br", "8f", 0.1086, 0.373, 0.5488]], "relaxed_in": "r²SCAN+U+rVV10 (U = 1.7 eV on Mn)", "starting_structure": "a calculated one from the Alexandria database"}, "values": {"magnetic_order": "ferromagnetic", "kind_of_order_is_decided_in_this_method": false, "net_moment_μB_per_formula_unit": 4.07, "magnetisation_T": 0.19, "site_moments_μB": {"Mn": 4.25, "Au": -0.09, "Br2": -0.07, "Br3": -0.04}, "spin_polarisation_at_fermi_level_percent": -12, "with_spin_orbit": {"sizes_of_spin_moments_μB": {"Mn": 4.25}, "net_spin_moment_μB_per_formula_unit": 4.15}, "without_it_on_the_same_k_points": {"sizes_of_spin_moments_μB": {"Mn": 4.25}, "net_spin_moment_μB_per_formula_unit": 4.11}, "list_of_orders": [{"order": "parallel spins", "energy_meV_per_magnetic_atom": 0}, {"order": "spins opposed in all of the Mn–Mn pairs at 4.30 Å and none at 7.29 Å", "energy_meV_per_magnetic_atom": 1.1}, {"order": "spins opposed in half of the Mn–Mn pairs at 4.30 Å and all at 7.29 Å", "energy_meV_per_magnetic_atom": 2.5}, {"order": "spins opposed in all of the Mn–Mn pairs at 4.30 Å and half at 7.29 Å", "energy_meV_per_magnetic_atom": 13.8}]}, "ground_state": {"method": "r²SCAN+U+rVV10", "program": "dft", "energy_above_hull_meV_per_atom": 132}, "notes_on_the_results": {"notes": ["By their coarse meshes of k-points, the list's energies can be several meV off.", "The polarisation is averaged over about 0.1 eV, and is negative since it favours the minority spin.", "The crystal's relaxation moved far from the starting structure.", "The magnetic order is undecided, since the lowest states are too close to rank with confidence. One of them has opposed spins and no net moment, and the values are for another.", "This is the lowest state found from 18 collinear starts. The list's distances and energies, per Mn, are from rougher runs with fewer k-points, on the structure relaxed from parallel spins. With the two compared states relaxed and with the full k-points, the best other state lies 2.0 meV per Mn higher. The list leaves out further states, from +16.5 up.", "The electrons with a U may settle in several states, and this is the lowest that a search found in this cell.", "The crystal comes out as a metal with its U, which suits insulators: a U favours moments, and an order of charges or orbitals that would open a gap can be missed."]}}